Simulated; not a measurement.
{"step": "AlCpI2* → AlI2* + (Cp)*", "abbreviations": {"Cp": "cyclopentadienyl, C5H5"}, "face": "RhAl(110)", "about": "Part of a network of reactions for the thermal atomic layer deposition of RhAl on itself. The slab was cut from the crystal at rev-vdW-DF2's lattice (a = 2.990 Å), and is 6.4 Å thick, with its lowest 50% of atoms held and Al and Rh outermost. In rev-vdW-DF2 it had the lowest surface energy of 8 endings of 5 low-index faces that aren't polar, each in its smallest cell, at chemical potentials midway between those of the film's equilibria with its two neighbouring solids. In rev-vdW-DF2's tests of this slab with Cl, CO and an adatom, a finer k-mesh than the energies' moved an energy of adsorption by up to 0.04 eV (2.3%), a wider cell (where the site was the same) by 0.009 eV (0.5%), and more held layers by 0.06 eV (3.7%), where the percentages are of those energies' mean size.", "method": "Plane-wave PAW DFT in our DFT code. rev-vdW-DF2 made the structures and vibrations, from starts that learned potentials proposed, and r²SCAN+rVV10, optB88-vdW and RPBE are single points on those structures. optB88-vdW is close kin to rev-vdW-DF2, so their agreement shows little, and RPBE has no dispersion, so it binds large fragments too weakly. A star marks what is adsorbed. Each fragment is alone in its cell on a clean face, where a film that grows is crowded and rough. Energies are electronic, with no zero-point energy unless they say so. The slab is Al32Rh32, with its lowest 32 atoms held, in a cell of 1.01 nm² by 25 Å, with a dipole correction. Its k-mesh is 2×2 shifted for structures and 3×3 for energies, which are extrapolated from a Gaussian smearing of 0.2 eV. Each energy had a search for lower electronic states. rev-vdW-DF2's also tested for a magnet, and the other methods have spin only where it found one. Wavenumbers are with the slab held still, so by the reduced mass the stretch of a bond to one of its atoms is too low, by up to about half where that atom is much the lighter. Reactants and products are each at their lowest found, and apart, from runs that aren't among those timed here. Free molecules and solids were relaxed in rev-vdW-DF2 too, in cells and meshes of their own, and each method has one cutoff for them and the slab. Atoms count as bonded within 1.22 times the sum of their covalent radii plus 0.1 Å, and hollows of different stacking aren't told apart.", "search": "The learned potential PET-MAD began 64 scans, and refined the lowest. Another learned potential climbed from 32 copies of the lowest tops. A second search began from a low pose of AlCpI2* that DFT had relaxed. DFT tried 7 of the lowest paths, and a lower one may exist. Moves between sites and conformers are taken to be faster than the step. One calculator jumped between all these structures, which is the likely cause of any warning on its trajectory's energy.", "known_errors": ["Against 15 barriers of small molecules on Ru, Rh, Ir and NiAl, derived from measurements (three are those of functionals that match molecular beams, one of them RPBE), the mean absolute error was 0.41 eV (46% of the mean size) in rev-vdW-DF2, 0.50 (55%) in r²SCAN+rVV10, 0.35 (39%) in optB88-vdW and 0.16 (18%) in RPBE. On average rev-vdW-DF2 put the 7 from the gas 0.56 eV (77%) too low, the 5 splittings on the surface 0.29 eV (31%) too low and the 3 recombinations 0.28 eV (22%) too high. In rev-vdW-DF2, 29 differences between them of over 0.2 eV (0.87 on average) were 58% off, and 86% had the right sign. So rev-vdW-DF2 missed our pass mark (0.2 eV and 25%, with differences under 50% off and 85% right in sign). RPBE met it. Trends between faces are barely tested. No measured case had a halogen, a precursor or a large ligand, or was on Mo or a silicide.", "In all 26 whole reactions that were checked against tabulated enthalpies (of metal halides, carbonyls and RuO₄), all four methods put the way from the gaseous precursor to the film too far uphill, by a mean 1.6 to 1.9 eV a molecule (47% to 57% of the mean size). Their spread doesn't show this error, and how it's shared among the steps is unknown.", "A random 162 steps were searched again on PET-MAD alone, about three times as hard and from another seed. In rev-vdW-DF2 its top was over 0.1 eV lower (about 14% of a typical barrier) in 24, and that much higher in 11. Only 10 of the lower ones were converged saddles that lead to the products, and those were at most 0.5 eV lower.", "As a test of the program alone, VASP made r²SCAN+rVV10 single points on the same structures for 1099 steps of smaller fragments without spin. Its barriers differed from our DFT code's by a mean 0.004 eV (0.6% of their mean size), and by at most 0.03."], "outcome": "On the lowest proposed path DFT couldn't converge this step's saddle, so the barrier is only an estimate, which may be too high or too low. The top is no stationary point: DFT relaxed it with its reacting coordinates held where PET-MAD's path was highest, and with springs on any other bond within the adsorbate that was about to part. Its distances from the slab were held too, as a first relaxation slid away from that point or was otherwise unsound. ", "reaction_energy_eV": {"rev-vdW-DF2": 0.11, "r²SCAN+rVV10": 0.23, "optB88-vdW": 0.02, "RPBE": -0.39, "range": "0.62 eV, 331% of their mean size (0.21 eV without RPBE)", "signs": "differ, but only by RPBE's"}, "in_rev-vdW-DF2": {"apart": {"AlCpI2*": "Al to 1 Al and 2 Rh; C to 1 Rh (×4); I to 1 Rh (×2)", "AlI2*": "Al to 2 Al and 1 Rh; I to 1 Rh", "(Cp)*": "C to 1 Rh (×3)"}, "at_the_top": {"bonds_to_the_slab_Å": {"Al1–Rh(s)": [2.47, 2.47], "Al1–Al(s)": [2.58, 3.17], "C2–Al(s)": [2.38], "C4–Rh(s)": [2.23], "C6–Rh(s)": [2.26], "C8–Rh(s)": [2.27], "C10–Rh(s)": [2.23], "I12–Rh(s)": [3.11], "I13–Rh(s)": [3.15]}, "own_bonds_Å": {"Al1–C2": 2.35, "C2–C4": 1.5, "C4–C6": 1.44, "C6–C8": 1.49, "C2–C10": 1.5, "C8–C10": 1.44, "Al1–I12": 2.6, "Al1–I13": 2.59}, "bader_charge_e": -0.2, "bader_charges_e": {"Al1": 1.87, "C2": -0.61, "C4": -0.12, "C6": -0.17, "C8": -0.17, "C10": -0.12, "I12": -0.56, "I13": -0.57}, "work_function_eV": {"clean": 5.05, "with_it": 4.32}, "d_band_centre_of_the_bonded_atoms_when_clean_eV": -1.61, "largest_move_of_a_slab_atom_Å": 0.14, "wavenumbers_cm-1": "36i 24 29 32 51 96 137 143 168 219 252 319 332 355 360 531 568 743 748 807 810 840 913 916 936 955 962 1032 1035 1166 1221 1274 1314 1343 2870 3069 3075 3083 3088", "structure_Å": "Al1 0.00 0.00 1.84; C2 -1.89 1.33 2.29; H3 -1.58 1.11 3.34; C4 -3.30 0.87 2.06; H5 -3.65 -0.07 2.51; C6 -4.15 2.02 1.98; H7 -5.17 2.04 2.38; C8 -3.29 3.23 1.98; H9 -3.65 4.18 2.38; C10 -1.92 2.81 2.06; H11 -1.16 3.45 2.50; I12 -0.80 -2.23 2.92; I13 1.84 1.44 2.96; Al(s) -1.45 1.02 -0.03; Al(s) 2.08 -1.48 -0.03; Rh(s) -0.54 -1.47 -0.08; Rh(s) 1.20 0.99 -0.08; Rh(s) -4.00 1.04 -0.05; Rh(s) -2.32 3.43 -0.05"}}, "notes": ["No barrier was sought between the gas and its adsorbed state."], "doubts": ["Some of these results are doubtful; see the notes after them."], "notes_on_the_results": {"doubts": ["AlCpI2* has a ring that lies on the slab, and holds its Al by only one carbon, so it's well on the way to splitting.", "AlI2* has a pose 0.26 eV lower in rev-vdW-DF2 that counts as broken, though its Al–I distance is only 3.53 Å, so its energy depends on where a bond is taken to end."]}, "run_times": ["a search for a fragment's poses with the learned potential PET-MAD (77 atoms): 1,754 s on 16 vCPUs (Intel Xeon).", "a search for a step's saddles with the learned potential PET-MAD, 2 runs (77 atoms): 1,320 to 2,520 s each on 16 vCPUs (AMD EPYC, Intel Xeon).", "rev-vdW-DF2 search for a saddle and its ends in our DFT code, with the learned potential PET-MAD choosing the steps, 2 runs (77 atoms): 1,214 to 1,270 s each on 16 vCPUs (AMD EPYC).", "rev-vdW-DF2 relaxation of a slab in our DFT code (64 atoms): 21 s on 16 vCPUs (AMD EPYC).", "rev-vdW-DF2 single point on a slab in our DFT code, with a search for lower electronic states, 3 runs (64 to 77 atoms): 12 to 287 s each on 16 vCPUs (AMD EPYC, Intel Xeon).", "r²SCAN+rVV10 single point on a slab in our DFT code, with a search for lower electronic states, 2 runs (64 to 77 atoms): 72 to 124 s each on 16 vCPUs (AMD EPYC).", "optB88-vdW single point on a slab in our DFT code, with a search for lower electronic states, 2 runs (64 to 77 atoms): 21 to 46 s each on 16 vCPUs (AMD EPYC).", "RPBE single point on a slab in our DFT code, with a search for lower electronic states, 2 runs (64 to 77 atoms): 18 to 75 s each on 16 vCPUs (AMD EPYC, Intel Xeon).", "searches for saddles and their ends with a learned potential, and not DFT (77 atoms): 37 s on one shared H100.", "rev-vdW-DF2 relaxation of a held top in our DFT code, with the learned potential PET-MAD choosing the steps, 2 runs (77 atoms): 55 to 77 s each on 16 vCPUs (AMD EPYC).", "rev-vdW-DF2 force constants of an adsorbate by finite differences in our DFT code, 3 runs (77 atoms): 387 to 494 s each on 16 vCPUs (AMD EPYC, Intel Xeon)."]}